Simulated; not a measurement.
{"series": "O₂ molecules in amorphous In–Ga–Zn oxide (In:Ga:Zn = 3:1:2)", "what_changes": "the site", "about": "These values are gathered from the members' own records, and the series may have further members that aren't given here. A pair of members is compared in the methods that have both. The methods disagree on it if two put it in opposite orders, each by more than any stated margin, and it's otherwise too close to tell if one is within that margin. Signs are counted likewise. A percentage is null where the mean size is within the margin. Agreement between methods doesn't show that they're right.", "quantities": [{"quantity": "the barrier of the lowest hop found at charge 0 (O₂ moves to another place), in eV", "methods_and_checks": ["Plane-wave PAW DFT in our DFT code, in periodic amorphous cells of about 72 metal atoms that a learned potential quenched and r²SCAN relaxed. r²SCAN found the structures, and the hybrids are single points there. DD-PBE0 has 1/ε∞ of exact exchange, and HISS is a double range-separated hybrid. Each site is an O that was chosen beside its cell's widest void. \"HSE06, relaxed\" is no single point, but has each structure converged again in HSE06. At each charge DFT relaxed starting structures about the site. Where a first round of those gave a form of the wanted sort, with an even number of electrons, a learned potential proposed more. The lowest form of that sort was taken, which needn't be the lowest in the cell. Where hops were searched, it then settled, step by step, into any lower minimum that it reaches with its charge kept, either over less than 0.2 eV or, if that minimum is no hop away, by a way no higher than its lowest hop. The film wasn't annealed about it. The two added O stay bonded: as a molecule at 0, a superoxide at −1 and a peroxide at −2. Unlike other even forms, the molecule was relaxed with spin, as a triplet, and has to keep at least 1.4 of its spin of 2 on its own atoms. Two separate added O may lie lower, and so may the charge −4, as two oxide ions. The first starts lay within about 3.5 Å of the chosen O, and were followed wherever they relaxed to. No dispersion correction was added, which would lower a molecule's energy in the film. Its turning and rattling are treated as harmonic vibrations, which is crude in a wide void. A hop moves the defect by over 1.5 Å, or changes which anions are bonded to each other. It keeps its charge all the way, and in r²SCAN has a barrier back of at least 0.15 eV. Ways on which the charge leaves for a band weren't aimed at, and don't count. A hop may only cross the void that it's in, and leaving that can take several times as much, so the lowest doesn't show how mobile it is. It starts beside its cell's widest void, so the barriers to leaving that are probably higher than those between narrower places. Only the triplet's moves to other voids were aimed at, and at most sites only to those in which the molecule has at least 1.6 of its spin. That shuts out narrow voids, and any where it shares its spin with the film's O. A way counts if it keeps 1.4 at every minimum, though it may have less at a saddle. Splitting, or bonding to the film's O as a singlet, may be easier. A hop's barrier is r²SCAN's highest saddle over the start, with no zero-point energy or correction for images. Where it has several, those within 0.1 eV of that one were tested too, and some lower ones, as where its prefactor is large. Its rate adds the waiting time over any of them that lengthens the wait by a quarter or more in some method. An untested one may still be the slowest. A rate is along that one way, and counts no time in any minimum but the start. A hop's end may fall further. A single hop may be undone, so these aren't the activation energies of diffusion. A hop is a site's lowest of its sort in r²SCAN, even where the defect would sooner ionise. A site has no value where none of that sort was converged, and may have none where its search suggests a lower one, so those that have one needn't be typical. Nor has it one in a method in which the hop is shallow, with a filled level at its start or a counted saddle over the conduction edge or within 0.3 eV of it. Of a site's hops that end with the same sort of bonds among anions, only the lowest counts, and none does where a lower way was left unjoined. At 14 sites of seven such defects in two compositions, r²SCAN's search was repeated with about twice the starts and paths. Two, of F and Cl in an O's place, found lower starts and hadn't ended. Of the others' 14 lowest barriers, eight stayed within 0.05 eV, and six fell, by 3 to 23%, so a lower hop is often missed. Converged again in cells four times as large, in r²SCAN at the lower cutoff, 13 barriers moved by 0.06 eV (root mean square; 4% of their mean), and one of them by about 20%. Another, which moves 26 atoms, didn't converge there. At the same structures, 94 r²SCAN barriers, none of them O₂'s, differed in VASP by 0.05 eV (root mean square; 4% of their mean), and the oxide ion's by 9%. Against the RPA at the same structures, 131 barriers of F, Cl, N₂ and the oxide ion differed by 8% in r²SCAN, 4% in HSE06, 5% in DD-PBE0 and 14% in HISS (root mean squares, over their mean of 1.3 eV). These defects' prefactors weren't tested, and nor was the harmonic approximation. We know of no measured barrier or rate that is surely this defect's, so these values are unchecked."], "members": [{"member": "cell 1, site 106", "note": "With electrons at the conduction edge, in some method it may sooner change its charge.", "r²SCAN": 0.72, "HSE06": 0.68, "DD-PBE0": 0.68, "HISS": 0.66}, {"member": "cell 3, site 96", "note": "Its defect led to a lower form of the cell. With electrons at the conduction edge, in some method it may sooner change its charge.", "r²SCAN": 2.76, "HSE06": 2.9, "DD-PBE0": 2.89, "HISS": 2.88, "HSE06, relaxed": 2.86}, {"member": "cell 4, site 153", "note": "With electrons at the conduction edge, in some method it may sooner change its charge.", "r²SCAN": 0.57, "HSE06": 0.56, "DD-PBE0": 0.56, "HISS": 0.62, "HSE06, relaxed": 0.57}, {"member": "cell 5, site 86", "note": "With electrons at the conduction edge, in some method it may sooner change its charge.", "r²SCAN": 1.83, "HSE06": 1.87, "DD-PBE0": 1.88, "HISS": 2.05, "HSE06, relaxed": 1.86}], "agreement": {"margin": 0.05, "all methods": {"on_each_member's_sign": {"agree": 4, "disagree": 0}, "on_each_pair's_order": {"agree": 5, "disagree": 0, "too_close_to_tell": 1}}, "HSE06 against r²SCAN": {"on_each_member's_sign": {"agree": 4, "disagree": 0}, "on_each_pair's_order": {"agree": 6, "disagree": 0}, "mean_difference": 0.0325, "mean_absolute_difference_as_percent_of_the_mean_size": 3.9, "mean_absolute_difference_in_changes_between_members_as_percent_of_their_mean_size": 7.7}, "DD-PBE0 against r²SCAN": {"on_each_member's_sign": {"agree": 4, "disagree": 0}, "on_each_pair's_order": {"agree": 6, "disagree": 0}, "mean_difference": 0.0325, "mean_absolute_difference_as_percent_of_the_mean_size": 3.9, "mean_absolute_difference_in_changes_between_members_as_percent_of_their_mean_size": 7.4}, "HISS against r²SCAN": {"on_each_member's_sign": {"agree": 4, "disagree": 0}, "on_each_pair's_order": {"agree": 5, "disagree": 0, "too_close_to_tell": 1}, "mean_difference": 0.0825, "mean_absolute_difference_as_percent_of_the_mean_size": 7.7, "mean_absolute_difference_in_changes_between_members_as_percent_of_their_mean_size": 11.8}, "HSE06, relaxed against r²SCAN": {"on_each_member's_sign": {"agree": 3, "disagree": 0}, "on_each_pair's_order": {"agree": 3, "disagree": 0}, "mean_difference": 0.0433, "mean_absolute_difference_as_percent_of_the_mean_size": 2.5, "mean_absolute_difference_in_changes_between_members_as_percent_of_their_mean_size": 4.6}}}, {"quantity": "the level (0/−2) from the conduction edge, in eV", "methods_and_checks": ["Plane-wave PAW DFT in our DFT code, in periodic amorphous cells of about 72 metal atoms that a learned potential quenched and r²SCAN relaxed. r²SCAN found the structures, and the hybrids are single points there. DD-PBE0 has 1/ε∞ of exact exchange, and HISS is a double range-separated hybrid. Each site is an O that was chosen beside its cell's widest void. \"HSE06, relaxed\" is no single point, but has each structure converged again in HSE06. At each charge DFT relaxed starting structures about the site. Where a first round of those gave a form of the wanted sort, with an even number of electrons, a learned potential proposed more. The lowest form of that sort was taken, which needn't be the lowest in the cell. Where hops were searched, it then settled, step by step, into any lower minimum that it reaches with its charge kept, either over less than 0.2 eV or, if that minimum is no hop away, by a way no higher than its lowest hop. The film wasn't annealed about it. The two added O stay bonded: as a molecule at 0, a superoxide at −1 and a peroxide at −2. Unlike other even forms, the molecule was relaxed with spin, as a triplet, and has to keep at least 1.4 of its spin of 2 on its own atoms. Two separate added O may lie lower, and so may the charge −4, as two oxide ions. The first starts lay within about 3.5 Å of the chosen O, and were followed wherever they relaxed to. No dispersion correction was added, which would lower a molecule's energy in the film. Its turning and rattling are treated as harmonic vibrations, which is crude in a wide void. A formation energy has the Fermi level at the same method's conduction edge, counts O from ½O₂ at rest, and has Kumagai and Oba's correction for a charge's images. A level (q/q′) is the Fermi level at which those charges' lowest forms tie. Unless they say otherwise, levels are counted from the same method's conduction edge in the perfect cell, with its atoms at rest, so a positive one is in the band. The valence edge is that cell's highest filled level, and a level under it means that the holes would rather be in the band. Two charges' forms may lie at different places, and what is calculated from both then includes the energy of that move. A site that has no such form, as one that traps nothing, has no value. At 30 sites of ten such defects in three compositions, r²SCAN's search was repeated with up to twice the starts and other random shakes. Of their 55 forms, 51 kept their energy within 0.05 eV. The other four differed by 0.3 to 0.5 eV (20 to 35% of r²SCAN's mean gap), two each way, so a search can miss a lower form. In cells four times as large, relaxed again in r²SCAN at the lower cutoff and with no new search, 55 formation energies moved by 0.13 eV, and 39 levels by 0.12 (root mean squares; both about 9% of that gap). Those of charged added O, of two holes and of two trapped electrons moved by up to 0.5. At the same structures, 16 r²SCAN levels differed in VASP by 0.04 eV, and 47 formation energies by 0.08 (root mean squares; 3 and 6% of that gap). From each method's conduction edge, 27 two-electron levels of added O, and of N, F or Cl in an O's place, lay on average 0.60 eV higher in r²SCAN than in the RPA with G₀W₀'s edge, and 0.42 higher in HSE06 (20 and 14% of G₀W₀'s gap). DD-PBE0's and HISS's differed from the RPA's by 2 and 4% of it (root mean squares). No energy or level of this defect in an amorphous film was compared with a measurement, so those and their trends with composition are unchecked. We found no sound measured energy of a peroxide of In, Ga or Zn. In crystals, the enthalpies of making Li₂O₂, SrO₂ and BaO₂ from their metals' oxides and O₂ were compared with measured ones, at 298 K and with r²SCAN's harmonic modes. HSE06's were too high by 0.29 eV for each added O (a root mean square; 49% of their size), which misses our bar of 0.2 eV, DD-PBE0's by 49%, HISS's by 41% and r²SCAN's by 27%. HSE06's changes between metals were off by 17% of the measured changes, within our bar of 50%. HSE06's gap of amorphous InGaZnO₄ is 21% under measured ones, and DD-PBE0's and HISS's are 8 to 9% over."], "members": [{"member": "cell 1, site 106", "r²SCAN": -0.12, "HSE06": -0.28, "DD-PBE0": -0.62, "HISS": -0.67, "HSE06, relaxed": -0.32}, {"member": "cell 2, site 152", "note": "Its charges' forms lie 5.3 Å apart.", "r²SCAN": -0.08, "HSE06": -0.25, "DD-PBE0": -0.6, "HISS": -0.79, "HSE06, relaxed": -0.27}, {"member": "cell 3, site 96", "r²SCAN": -0.01, "HSE06": -0.23, "DD-PBE0": -0.58, "HISS": -0.73, "HSE06, relaxed": -0.28}, {"member": "cell 4, site 153", "r²SCAN": -0.43, "HSE06": -0.69, "DD-PBE0": -1.04, "HISS": -1.25, "HSE06, relaxed": -0.74}, {"member": "cell 5, site 86", "note": "Its charges' forms lie 4.6 Å apart.", "r²SCAN": -0.81, "HSE06": -1.01, "DD-PBE0": -1.36, "HISS": -1.49, "HSE06, relaxed": -1.04}, {"member": "cell 6, site 90", "note": "One of its forms is shallow in r²SCAN.", "r²SCAN": 0.11, "HSE06": -0.03, "DD-PBE0": -0.37, "HISS": -0.42, "HSE06, relaxed": -0.06}, {"member": "cell 7, site 144", "note": "One of its forms is shallow in r²SCAN.", "r²SCAN": -0.32, "HSE06": -0.55, "DD-PBE0": -0.9, "HISS": -1.01, "HSE06, relaxed": -0.57}], "agreement": {"margin": 0.05, "all methods": {"on_each_member's_sign": {"agree": 5, "disagree": 1, "too_close_to_tell": 1}, "on_each_pair's_order": {"agree": 18, "disagree": 1, "too_close_to_tell": 2}}, "HSE06 against r²SCAN": {"on_each_member's_sign": {"agree": 5, "disagree": 0, "too_close_to_tell": 2}, "on_each_pair's_order": {"agree": 18, "disagree": 0, "too_close_to_tell": 3}, "mean_difference": -0.197, "mean_absolute_difference_as_percent_of_the_mean_size": 73.4, "mean_absolute_difference_in_changes_between_members_as_percent_of_their_mean_size": 14.3}, "DD-PBE0 against r²SCAN": {"on_each_member's_sign": {"agree": 5, "disagree": 1, "too_close_to_tell": 1}, "on_each_pair's_order": {"agree": 18, "disagree": 0, "too_close_to_tell": 3}, "mean_difference": -0.544, "mean_absolute_difference_as_percent_of_the_mean_size": 202.7, "mean_absolute_difference_in_changes_between_members_as_percent_of_their_mean_size": 15.6}, "HISS against r²SCAN": {"on_each_member's_sign": {"agree": 5, "disagree": 1, "too_close_to_tell": 1}, "on_each_pair's_order": {"agree": 19, "disagree": 1, "too_close_to_tell": 1}, "mean_difference": -0.671, "mean_absolute_difference_as_percent_of_the_mean_size": 250.0, "mean_absolute_difference_in_changes_between_members_as_percent_of_their_mean_size": 32.3}, "HSE06, relaxed against r²SCAN": {"on_each_member's_sign": {"agree": 5, "disagree": 1, "too_close_to_tell": 1}, "on_each_pair's_order": {"agree": 18, "disagree": 0, "too_close_to_tell": 3}, "mean_difference": -0.231, "mean_absolute_difference_as_percent_of_the_mean_size": 86.2, "mean_absolute_difference_in_changes_between_members_as_percent_of_their_mean_size": 16.4}}}, {"quantity": "the level (0/−1) from the conduction edge, in eV", "methods_and_checks": ["Plane-wave PAW DFT in our DFT code, in periodic amorphous cells of about 72 metal atoms that a learned potential quenched and r²SCAN relaxed. r²SCAN found the structures, and the hybrids are single points there. DD-PBE0 has 1/ε∞ of exact exchange, and HISS is a double range-separated hybrid. Each site is an O that was chosen beside its cell's widest void. \"HSE06, relaxed\" is no single point, but has each structure converged again in HSE06. At each charge DFT relaxed starting structures about the site. Where a first round of those gave a form of the wanted sort, with an even number of electrons, a learned potential proposed more. The lowest form of that sort was taken, which needn't be the lowest in the cell. Where hops were searched, it then settled, step by step, into any lower minimum that it reaches with its charge kept, either over less than 0.2 eV or, if that minimum is no hop away, by a way no higher than its lowest hop. The film wasn't annealed about it. The two added O stay bonded: as a molecule at 0, a superoxide at −1 and a peroxide at −2. Unlike other even forms, the molecule was relaxed with spin, as a triplet, and has to keep at least 1.4 of its spin of 2 on its own atoms. Two separate added O may lie lower, and so may the charge −4, as two oxide ions. The first starts lay within about 3.5 Å of the chosen O, and were followed wherever they relaxed to. No dispersion correction was added, which would lower a molecule's energy in the film. Its turning and rattling are treated as harmonic vibrations, which is crude in a wide void. A formation energy has the Fermi level at the same method's conduction edge, counts O from ½O₂ at rest, and has Kumagai and Oba's correction for a charge's images. A level (q/q′) is the Fermi level at which those charges' lowest forms tie. Unless they say otherwise, levels are counted from the same method's conduction edge in the perfect cell, with its atoms at rest, so a positive one is in the band. The valence edge is that cell's highest filled level, and a level under it means that the holes would rather be in the band. Two charges' forms may lie at different places, and what is calculated from both then includes the energy of that move. A site that has no such form, as one that traps nothing, has no value. At 30 sites of ten such defects in three compositions, r²SCAN's search was repeated with up to twice the starts and other random shakes. Of their 55 forms, 51 kept their energy within 0.05 eV. The other four differed by 0.3 to 0.5 eV (20 to 35% of r²SCAN's mean gap), two each way, so a search can miss a lower form. In cells four times as large, relaxed again in r²SCAN at the lower cutoff and with no new search, 55 formation energies moved by 0.13 eV, and 39 levels by 0.12 (root mean squares; both about 9% of that gap). Those of charged added O, of two holes and of two trapped electrons moved by up to 0.5. At the same structures, 16 r²SCAN levels differed in VASP by 0.04 eV, and 47 formation energies by 0.08 (root mean squares; 3 and 6% of that gap). From each method's conduction edge, 27 two-electron levels of added O, and of N, F or Cl in an O's place, lay on average 0.60 eV higher in r²SCAN than in the RPA with G₀W₀'s edge, and 0.42 higher in HSE06 (20 and 14% of G₀W₀'s gap). DD-PBE0's and HISS's differed from the RPA's by 2 and 4% of it (root mean squares). No energy or level of this defect in an amorphous film was compared with a measurement, so those and their trends with composition are unchecked. We found no sound measured energy of a peroxide of In, Ga or Zn. In crystals, the enthalpies of making Li₂O₂, SrO₂ and BaO₂ from their metals' oxides and O₂ were compared with measured ones, at 298 K and with r²SCAN's harmonic modes. HSE06's were too high by 0.29 eV for each added O (a root mean square; 49% of their size), which misses our bar of 0.2 eV, DD-PBE0's by 49%, HISS's by 41% and r²SCAN's by 27%. HSE06's changes between metals were off by 17% of the measured changes, within our bar of 50%. HSE06's gap of amorphous InGaZnO₄ is 21% under measured ones, and DD-PBE0's and HISS's are 8 to 9% over."], "members": [{"member": "cell 1, site 106", "r²SCAN": -0.19, "HSE06": -0.43, "DD-PBE0": -0.78, "HISS": -0.92, "HSE06, relaxed": -0.46}, {"member": "cell 2, site 152", "r²SCAN": -0.03, "HSE06": -0.23, "DD-PBE0": -0.57, "HISS": -0.56, "HSE06, relaxed": -0.25}, {"member": "cell 3, site 96", "note": "Its charges' forms lie 6.6 Å apart.", "r²SCAN": 0.08, "HSE06": 0.09, "DD-PBE0": -0.26, "HISS": -0.33, "HSE06, relaxed": 0.05}, {"member": "cell 4, site 153", "r²SCAN": -0.53, "HSE06": -0.81, "DD-PBE0": -1.17, "HISS": -1.42}, {"member": "cell 5, site 86", "note": "Its charges' forms lie 4.3 Å apart.", "r²SCAN": -0.71, "HSE06": -1.08, "DD-PBE0": -1.45, "HISS": -1.75, "HSE06, relaxed": -1.11}, {"member": "cell 6, site 90", "r²SCAN": -0.09, "HSE06": -0.28, "DD-PBE0": -0.61, "HISS": -0.68, "HSE06, relaxed": -0.31}, {"member": "cell 7, site 144", "r²SCAN": -0.62, "HSE06": -0.85, "DD-PBE0": -1.2, "HISS": -1.34, "HSE06, relaxed": -0.85}], "agreement": {"margin": 0.05, "all methods": {"on_each_member's_sign": {"agree": 5, "disagree": 1, "too_close_to_tell": 1}, "on_each_pair's_order": {"agree": 19, "disagree": 1, "too_close_to_tell": 1}}, "HSE06 against r²SCAN": {"on_each_member's_sign": {"agree": 6, "disagree": 0, "too_close_to_tell": 1}, "on_each_pair's_order": {"agree": 19, "disagree": 0, "too_close_to_tell": 2}, "mean_difference": -0.214, "mean_absolute_difference_as_percent_of_the_mean_size": 67.6, "mean_absolute_difference_in_changes_between_members_as_percent_of_their_mean_size": 34.1}, "DD-PBE0 against r²SCAN": {"on_each_member's_sign": {"agree": 5, "disagree": 1, "too_close_to_tell": 1}, "on_each_pair's_order": {"agree": 19, "disagree": 0, "too_close_to_tell": 2}, "mean_difference": -0.564, "mean_absolute_difference_as_percent_of_the_mean_size": 175.6, "mean_absolute_difference_in_changes_between_members_as_percent_of_their_mean_size": 37.3}, "HISS against r²SCAN": {"on_each_member's_sign": {"agree": 5, "disagree": 1, "too_close_to_tell": 1}, "on_each_pair's_order": {"agree": 20, "disagree": 1}, "mean_difference": -0.701, "mean_absolute_difference_as_percent_of_the_mean_size": 218.2, "mean_absolute_difference_in_changes_between_members_as_percent_of_their_mean_size": 68.9}, "HSE06, relaxed against r²SCAN": {"on_each_member's_sign": {"agree": 4, "disagree": 0, "too_close_to_tell": 2}, "on_each_pair's_order": {"agree": 15, "disagree": 0}, "mean_difference": -0.228, "mean_absolute_difference_as_percent_of_the_mean_size": 79.7, "mean_absolute_difference_in_changes_between_members_as_percent_of_their_mean_size": 34.5}}}, {"quantity": "the level (−1/−2) from the conduction edge, in eV", "methods_and_checks": ["Plane-wave PAW DFT in our DFT code, in periodic amorphous cells of about 72 metal atoms that a learned potential quenched and r²SCAN relaxed. r²SCAN found the structures, and the hybrids are single points there. DD-PBE0 has 1/ε∞ of exact exchange, and HISS is a double range-separated hybrid. Each site is an O that was chosen beside its cell's widest void. \"HSE06, relaxed\" is no single point, but has each structure converged again in HSE06. At each charge DFT relaxed starting structures about the site. Where a first round of those gave a form of the wanted sort, with an even number of electrons, a learned potential proposed more. The lowest form of that sort was taken, which needn't be the lowest in the cell. Where hops were searched, it then settled, step by step, into any lower minimum that it reaches with its charge kept, either over less than 0.2 eV or, if that minimum is no hop away, by a way no higher than its lowest hop. The film wasn't annealed about it. The two added O stay bonded: as a molecule at 0, a superoxide at −1 and a peroxide at −2. Unlike other even forms, the molecule was relaxed with spin, as a triplet, and has to keep at least 1.4 of its spin of 2 on its own atoms. Two separate added O may lie lower, and so may the charge −4, as two oxide ions. The first starts lay within about 3.5 Å of the chosen O, and were followed wherever they relaxed to. No dispersion correction was added, which would lower a molecule's energy in the film. Its turning and rattling are treated as harmonic vibrations, which is crude in a wide void. A formation energy has the Fermi level at the same method's conduction edge, counts O from ½O₂ at rest, and has Kumagai and Oba's correction for a charge's images. A level (q/q′) is the Fermi level at which those charges' lowest forms tie. Unless they say otherwise, levels are counted from the same method's conduction edge in the perfect cell, with its atoms at rest, so a positive one is in the band. The valence edge is that cell's highest filled level, and a level under it means that the holes would rather be in the band. Two charges' forms may lie at different places, and what is calculated from both then includes the energy of that move. A site that has no such form, as one that traps nothing, has no value. At 30 sites of ten such defects in three compositions, r²SCAN's search was repeated with up to twice the starts and other random shakes. Of their 55 forms, 51 kept their energy within 0.05 eV. The other four differed by 0.3 to 0.5 eV (20 to 35% of r²SCAN's mean gap), two each way, so a search can miss a lower form. In cells four times as large, relaxed again in r²SCAN at the lower cutoff and with no new search, 55 formation energies moved by 0.13 eV, and 39 levels by 0.12 (root mean squares; both about 9% of that gap). Those of charged added O, of two holes and of two trapped electrons moved by up to 0.5. At the same structures, 16 r²SCAN levels differed in VASP by 0.04 eV, and 47 formation energies by 0.08 (root mean squares; 3 and 6% of that gap). From each method's conduction edge, 27 two-electron levels of added O, and of N, F or Cl in an O's place, lay on average 0.60 eV higher in r²SCAN than in the RPA with G₀W₀'s edge, and 0.42 higher in HSE06 (20 and 14% of G₀W₀'s gap). DD-PBE0's and HISS's differed from the RPA's by 2 and 4% of it (root mean squares). No energy or level of this defect in an amorphous film was compared with a measurement, so those and their trends with composition are unchecked. We found no sound measured energy of a peroxide of In, Ga or Zn. In crystals, the enthalpies of making Li₂O₂, SrO₂ and BaO₂ from their metals' oxides and O₂ were compared with measured ones, at 298 K and with r²SCAN's harmonic modes. HSE06's were too high by 0.29 eV for each added O (a root mean square; 49% of their size), which misses our bar of 0.2 eV, DD-PBE0's by 49%, HISS's by 41% and r²SCAN's by 27%. HSE06's changes between metals were off by 17% of the measured changes, within our bar of 50%. HSE06's gap of amorphous InGaZnO₄ is 21% under measured ones, and DD-PBE0's and HISS's are 8 to 9% over."], "members": [{"member": "cell 1, site 106", "r²SCAN": -0.04, "HSE06": -0.13, "DD-PBE0": -0.46, "HISS": -0.43, "HSE06, relaxed": -0.18}, {"member": "cell 2, site 152", "note": "Its charges' forms lie 5.9 Å apart.", "r²SCAN": -0.12, "HSE06": -0.26, "DD-PBE0": -0.63, "HISS": -1.03, "HSE06, relaxed": -0.29}, {"member": "cell 3, site 96", "note": "Its charges' forms lie 5.4 Å apart.", "r²SCAN": -0.1, "HSE06": -0.55, "DD-PBE0": -0.89, "HISS": -1.14, "HSE06, relaxed": -0.62}, {"member": "cell 4, site 153", "r²SCAN": -0.32, "HSE06": -0.57, "DD-PBE0": -0.92, "HISS": -1.08}, {"member": "cell 5, site 86", "r²SCAN": -0.92, "HSE06": -0.94, "DD-PBE0": -1.28, "HISS": -1.22, "HSE06, relaxed": -0.98}, {"member": "cell 6, site 90", "note": "One of its forms is shallow in r²SCAN.", "r²SCAN": 0.32, "HSE06": 0.21, "DD-PBE0": -0.12, "HISS": -0.15, "HSE06, relaxed": 0.18}, {"member": "cell 7, site 144", "note": "One of its forms is shallow in r²SCAN.", "r²SCAN": -0.02, "HSE06": -0.25, "DD-PBE0": -0.6, "HISS": -0.68, "HSE06, relaxed": -0.29}], "agreement": {"margin": 0.05, "all methods": {"on_each_member's_sign": {"agree": 4, "disagree": 1, "too_close_to_tell": 2}, "on_each_pair's_order": {"agree": 16, "disagree": 1, "too_close_to_tell": 4}}, "HSE06 against r²SCAN": {"on_each_member's_sign": {"agree": 5, "disagree": 0, "too_close_to_tell": 2}, "on_each_pair's_order": {"agree": 17, "disagree": 0, "too_close_to_tell": 4}, "mean_difference": -0.184, "mean_absolute_difference_as_percent_of_the_mean_size": 70.1, "mean_absolute_difference_in_changes_between_members_as_percent_of_their_mean_size": 39.3}, "DD-PBE0 against r²SCAN": {"on_each_member's_sign": {"agree": 4, "disagree": 1, "too_close_to_tell": 2}, "on_each_pair's_order": {"agree": 17, "disagree": 0, "too_close_to_tell": 4}, "mean_difference": -0.529, "mean_absolute_difference_as_percent_of_the_mean_size": 201.1, "mean_absolute_difference_in_changes_between_members_as_percent_of_their_mean_size": 40.7}, "HISS against r²SCAN": {"on_each_member's_sign": {"agree": 4, "disagree": 1, "too_close_to_tell": 2}, "on_each_pair's_order": {"agree": 17, "disagree": 1, "too_close_to_tell": 3}, "mean_difference": -0.647, "mean_absolute_difference_as_percent_of_the_mean_size": 246.2, "mean_absolute_difference_in_changes_between_members_as_percent_of_their_mean_size": 80.7}, "HSE06, relaxed against r²SCAN": {"on_each_member's_sign": {"agree": 4, "disagree": 0, "too_close_to_tell": 2}, "on_each_pair's_order": {"agree": 12, "disagree": 0, "too_close_to_tell": 3}, "mean_difference": -0.217, "mean_absolute_difference_as_percent_of_the_mean_size": 85.5, "mean_absolute_difference_in_changes_between_members_as_percent_of_their_mean_size": 41.5}}}, {"quantity": "the correlation energy U, which is the second electron's level less the first's, in eV", "methods_and_checks": ["Plane-wave PAW DFT in our DFT code, in periodic amorphous cells of about 72 metal atoms that a learned potential quenched and r²SCAN relaxed. r²SCAN found the structures, and the hybrids are single points there. DD-PBE0 has 1/ε∞ of exact exchange, and HISS is a double range-separated hybrid. Each site is an O that was chosen beside its cell's widest void. \"HSE06, relaxed\" is no single point, but has each structure converged again in HSE06. At each charge DFT relaxed starting structures about the site. Where a first round of those gave a form of the wanted sort, with an even number of electrons, a learned potential proposed more. The lowest form of that sort was taken, which needn't be the lowest in the cell. Where hops were searched, it then settled, step by step, into any lower minimum that it reaches with its charge kept, either over less than 0.2 eV or, if that minimum is no hop away, by a way no higher than its lowest hop. The film wasn't annealed about it. The two added O stay bonded: as a molecule at 0, a superoxide at −1 and a peroxide at −2. Unlike other even forms, the molecule was relaxed with spin, as a triplet, and has to keep at least 1.4 of its spin of 2 on its own atoms. Two separate added O may lie lower, and so may the charge −4, as two oxide ions. The first starts lay within about 3.5 Å of the chosen O, and were followed wherever they relaxed to. No dispersion correction was added, which would lower a molecule's energy in the film. Its turning and rattling are treated as harmonic vibrations, which is crude in a wide void. A formation energy has the Fermi level at the same method's conduction edge, counts O from ½O₂ at rest, and has Kumagai and Oba's correction for a charge's images. A level (q/q′) is the Fermi level at which those charges' lowest forms tie. Unless they say otherwise, levels are counted from the same method's conduction edge in the perfect cell, with its atoms at rest, so a positive one is in the band. The valence edge is that cell's highest filled level, and a level under it means that the holes would rather be in the band. Two charges' forms may lie at different places, and what is calculated from both then includes the energy of that move. A site that has no such form, as one that traps nothing, has no value. At 30 sites of ten such defects in three compositions, r²SCAN's search was repeated with up to twice the starts and other random shakes. Of their 55 forms, 51 kept their energy within 0.05 eV. The other four differed by 0.3 to 0.5 eV (20 to 35% of r²SCAN's mean gap), two each way, so a search can miss a lower form. In cells four times as large, relaxed again in r²SCAN at the lower cutoff and with no new search, 55 formation energies moved by 0.13 eV, and 39 levels by 0.12 (root mean squares; both about 9% of that gap). Those of charged added O, of two holes and of two trapped electrons moved by up to 0.5. At the same structures, 16 r²SCAN levels differed in VASP by 0.04 eV, and 47 formation energies by 0.08 (root mean squares; 3 and 6% of that gap). From each method's conduction edge, 27 two-electron levels of added O, and of N, F or Cl in an O's place, lay on average 0.60 eV higher in r²SCAN than in the RPA with G₀W₀'s edge, and 0.42 higher in HSE06 (20 and 14% of G₀W₀'s gap). DD-PBE0's and HISS's differed from the RPA's by 2 and 4% of it (root mean squares). No energy or level of this defect in an amorphous film was compared with a measurement, so those and their trends with composition are unchecked. We found no sound measured energy of a peroxide of In, Ga or Zn. In crystals, the enthalpies of making Li₂O₂, SrO₂ and BaO₂ from their metals' oxides and O₂ were compared with measured ones, at 298 K and with r²SCAN's harmonic modes. HSE06's were too high by 0.29 eV for each added O (a root mean square; 49% of their size), which misses our bar of 0.2 eV, DD-PBE0's by 49%, HISS's by 41% and r²SCAN's by 27%. HSE06's changes between metals were off by 17% of the measured changes, within our bar of 50%. HSE06's gap of amorphous InGaZnO₄ is 21% under measured ones, and DD-PBE0's and HISS's are 8 to 9% over."], "members": [{"member": "cell 1, site 106", "r²SCAN": 0.14, "HSE06": 0.3, "DD-PBE0": 0.32, "HISS": 0.48, "HSE06, relaxed": 0.29}, {"member": "cell 2, site 152", "note": "Its charges' forms lie up to 5.9 Å apart.", "r²SCAN": -0.09, "HSE06": -0.03, "DD-PBE0": -0.06, "HISS": -0.47, "HSE06, relaxed": -0.04}, {"member": "cell 3, site 96", "note": "Its charges' forms lie up to 6.6 Å apart.", "r²SCAN": -0.18, "HSE06": -0.64, "DD-PBE0": -0.63, "HISS": -0.82, "HSE06, relaxed": -0.67}, {"member": "cell 4, site 153", "r²SCAN": 0.21, "HSE06": 0.24, "DD-PBE0": 0.25, "HISS": 0.34}, {"member": "cell 5, site 86", "note": "Its charges' forms lie up to 4.6 Å apart.", "r²SCAN": -0.21, "HSE06": 0.14, "DD-PBE0": 0.17, "HISS": 0.53, "HSE06, relaxed": 0.13}, {"member": "cell 6, site 90", "note": "One of its forms is shallow in r²SCAN.", "r²SCAN": 0.41, "HSE06": 0.49, "DD-PBE0": 0.49, "HISS": 0.54, "HSE06, relaxed": 0.49}, {"member": "cell 7, site 144", "note": "One of its forms is shallow in r²SCAN.", "r²SCAN": 0.6, "HSE06": 0.6, "DD-PBE0": 0.6, "HISS": 0.66, "HSE06, relaxed": 0.55}], "agreement": {"margin": 0.05, "all methods": {"on_each_member's_sign": {"agree": 5, "disagree": 1, "too_close_to_tell": 1}, "on_each_pair's_order": {"agree": 15, "disagree": 3, "too_close_to_tell": 3}}, "HSE06 against r²SCAN": {"on_each_member's_sign": {"agree": 5, "disagree": 1, "too_close_to_tell": 1}, "on_each_pair's_order": {"agree": 18, "disagree": 2, "too_close_to_tell": 1}, "mean_difference": 0.0314, "mean_absolute_difference_as_percent_of_the_mean_size": 62.0, "mean_absolute_difference_in_changes_between_members_as_percent_of_their_mean_size": 71.6}, "DD-PBE0 against r²SCAN": {"on_each_member's_sign": {"agree": 6, "disagree": 1}, "on_each_pair's_order": {"agree": 18, "disagree": 2, "too_close_to_tell": 1}, "mean_difference": 0.0371, "mean_absolute_difference_as_percent_of_the_mean_size": 63.0, "mean_absolute_difference_in_changes_between_members_as_percent_of_their_mean_size": 74.2}, "HISS against r²SCAN": {"on_each_member's_sign": {"agree": 6, "disagree": 1}, "on_each_pair's_order": {"agree": 15, "disagree": 3, "too_close_to_tell": 3}, "mean_difference": 0.0543, "mean_absolute_difference_as_percent_of_the_mean_size": 131.5, "mean_absolute_difference_in_changes_between_members_as_percent_of_their_mean_size": 144.5}, "HSE06, relaxed against r²SCAN": {"on_each_member's_sign": {"agree": 4, "disagree": 1, "too_close_to_tell": 1}, "on_each_pair's_order": {"agree": 13, "disagree": 1, "too_close_to_tell": 1}, "mean_difference": 0.0133, "mean_absolute_difference_as_percent_of_the_mean_size": 71.2, "mean_absolute_difference_in_changes_between_members_as_percent_of_their_mean_size": 79.0}}}, {"quantity": "the formation energy at charge 0, in eV", "methods_and_checks": ["Plane-wave PAW DFT in our DFT code, in periodic amorphous cells of about 72 metal atoms that a learned potential quenched and r²SCAN relaxed. r²SCAN found the structures, and the hybrids are single points there. DD-PBE0 has 1/ε∞ of exact exchange, and HISS is a double range-separated hybrid. Each site is an O that was chosen beside its cell's widest void. \"HSE06, relaxed\" is no single point, but has each structure converged again in HSE06. At each charge DFT relaxed starting structures about the site. Where a first round of those gave a form of the wanted sort, with an even number of electrons, a learned potential proposed more. The lowest form of that sort was taken, which needn't be the lowest in the cell. Where hops were searched, it then settled, step by step, into any lower minimum that it reaches with its charge kept, either over less than 0.2 eV or, if that minimum is no hop away, by a way no higher than its lowest hop. The film wasn't annealed about it. The two added O stay bonded: as a molecule at 0, a superoxide at −1 and a peroxide at −2. Unlike other even forms, the molecule was relaxed with spin, as a triplet, and has to keep at least 1.4 of its spin of 2 on its own atoms. Two separate added O may lie lower, and so may the charge −4, as two oxide ions. The first starts lay within about 3.5 Å of the chosen O, and were followed wherever they relaxed to. No dispersion correction was added, which would lower a molecule's energy in the film. Its turning and rattling are treated as harmonic vibrations, which is crude in a wide void. A formation energy has the Fermi level at the same method's conduction edge, counts O from ½O₂ at rest, and has Kumagai and Oba's correction for a charge's images. A level (q/q′) is the Fermi level at which those charges' lowest forms tie. Unless they say otherwise, levels are counted from the same method's conduction edge in the perfect cell, with its atoms at rest, so a positive one is in the band. The valence edge is that cell's highest filled level, and a level under it means that the holes would rather be in the band. Two charges' forms may lie at different places, and what is calculated from both then includes the energy of that move. A site that has no such form, as one that traps nothing, has no value. At 30 sites of ten such defects in three compositions, r²SCAN's search was repeated with up to twice the starts and other random shakes. Of their 55 forms, 51 kept their energy within 0.05 eV. The other four differed by 0.3 to 0.5 eV (20 to 35% of r²SCAN's mean gap), two each way, so a search can miss a lower form. In cells four times as large, relaxed again in r²SCAN at the lower cutoff and with no new search, 55 formation energies moved by 0.13 eV, and 39 levels by 0.12 (root mean squares; both about 9% of that gap). Those of charged added O, of two holes and of two trapped electrons moved by up to 0.5. At the same structures, 16 r²SCAN levels differed in VASP by 0.04 eV, and 47 formation energies by 0.08 (root mean squares; 3 and 6% of that gap). From each method's conduction edge, 27 two-electron levels of added O, and of N, F or Cl in an O's place, lay on average 0.60 eV higher in r²SCAN than in the RPA with G₀W₀'s edge, and 0.42 higher in HSE06 (20 and 14% of G₀W₀'s gap). DD-PBE0's and HISS's differed from the RPA's by 2 and 4% of it (root mean squares). No energy or level of this defect in an amorphous film was compared with a measurement, so those and their trends with composition are unchecked. We found no sound measured energy of a peroxide of In, Ga or Zn. In crystals, the enthalpies of making Li₂O₂, SrO₂ and BaO₂ from their metals' oxides and O₂ were compared with measured ones, at 298 K and with r²SCAN's harmonic modes. HSE06's were too high by 0.29 eV for each added O (a root mean square; 49% of their size), which misses our bar of 0.2 eV, DD-PBE0's by 49%, HISS's by 41% and r²SCAN's by 27%. HSE06's changes between metals were off by 17% of the measured changes, within our bar of 50%. HSE06's gap of amorphous InGaZnO₄ is 21% under measured ones, and DD-PBE0's and HISS's are 8 to 9% over."], "members": [{"member": "cell 1, site 106", "r²SCAN": 0.74, "HSE06": 1.22, "DD-PBE0": 1.2, "HISS": 1.11, "HSE06, relaxed": 1.2}, {"member": "cell 2, site 152", "r²SCAN": 0.75, "HSE06": 1.2, "DD-PBE0": 1.19, "HISS": 1.13, "HSE06, relaxed": 1.21}, {"member": "cell 3, site 96", "r²SCAN": -0.13, "HSE06": 0.17, "DD-PBE0": 0.17, "HISS": 0.12, "HSE06, relaxed": 0.17}, {"member": "cell 4, site 153", "r²SCAN": 1.3, "HSE06": 1.89, "DD-PBE0": 1.88, "HISS": 1.88, "HSE06, relaxed": 1.84}, {"member": "cell 5, site 86", "r²SCAN": 1.48, "HSE06": 2.11, "DD-PBE0": 2.11, "HISS": 2.15, "HSE06, relaxed": 2.08}, {"member": "cell 6, site 90", "r²SCAN": 0.37, "HSE06": 0.79, "DD-PBE0": 0.77, "HISS": 0.7, "HSE06, relaxed": 0.77}, {"member": "cell 7, site 144", "r²SCAN": 0.82, "HSE06": 1.36, "DD-PBE0": 1.35, "HISS": 1.22, "HSE06, relaxed": 1.31}], "agreement": {"margin": 0.05, "all methods": {"on_each_member's_sign": {"agree": 6, "disagree": 1}, "on_each_pair's_order": {"agree": 20, "disagree": 0, "too_close_to_tell": 1}}, "HSE06 against r²SCAN": {"on_each_member's_sign": {"agree": 6, "disagree": 1}, "on_each_pair's_order": {"agree": 20, "disagree": 0, "too_close_to_tell": 1}, "mean_difference": 0.487, "mean_absolute_difference_as_percent_of_the_mean_size": 61.0, "mean_absolute_difference_in_changes_between_members_as_percent_of_their_mean_size": 21.0}, "DD-PBE0 against r²SCAN": {"on_each_member's_sign": {"agree": 6, "disagree": 1}, "on_each_pair's_order": {"agree": 20, "disagree": 0, "too_close_to_tell": 1}, "mean_difference": 0.477, "mean_absolute_difference_as_percent_of_the_mean_size": 59.7, "mean_absolute_difference_in_changes_between_members_as_percent_of_their_mean_size": 21.3}, "HISS against r²SCAN": {"on_each_member's_sign": {"agree": 6, "disagree": 1}, "on_each_pair's_order": {"agree": 20, "disagree": 0, "too_close_to_tell": 1}, "mean_difference": 0.426, "mean_absolute_difference_as_percent_of_the_mean_size": 53.3, "mean_absolute_difference_in_changes_between_members_as_percent_of_their_mean_size": 26.4}, "HSE06, relaxed against r²SCAN": {"on_each_member's_sign": {"agree": 6, "disagree": 1}, "on_each_pair's_order": {"agree": 20, "disagree": 0, "too_close_to_tell": 1}, "mean_difference": 0.464, "mean_absolute_difference_as_percent_of_the_mean_size": 58.1, "mean_absolute_difference_in_changes_between_members_as_percent_of_their_mean_size": 17.9}}}, {"quantity": "the formation energy at charge −1, in eV", "methods_and_checks": ["Plane-wave PAW DFT in our DFT code, in periodic amorphous cells of about 72 metal atoms that a learned potential quenched and r²SCAN relaxed. r²SCAN found the structures, and the hybrids are single points there. DD-PBE0 has 1/ε∞ of exact exchange, and HISS is a double range-separated hybrid. Each site is an O that was chosen beside its cell's widest void. \"HSE06, relaxed\" is no single point, but has each structure converged again in HSE06. At each charge DFT relaxed starting structures about the site. Where a first round of those gave a form of the wanted sort, with an even number of electrons, a learned potential proposed more. The lowest form of that sort was taken, which needn't be the lowest in the cell. Where hops were searched, it then settled, step by step, into any lower minimum that it reaches with its charge kept, either over less than 0.2 eV or, if that minimum is no hop away, by a way no higher than its lowest hop. The film wasn't annealed about it. The two added O stay bonded: as a molecule at 0, a superoxide at −1 and a peroxide at −2. Unlike other even forms, the molecule was relaxed with spin, as a triplet, and has to keep at least 1.4 of its spin of 2 on its own atoms. Two separate added O may lie lower, and so may the charge −4, as two oxide ions. The first starts lay within about 3.5 Å of the chosen O, and were followed wherever they relaxed to. No dispersion correction was added, which would lower a molecule's energy in the film. Its turning and rattling are treated as harmonic vibrations, which is crude in a wide void. A formation energy has the Fermi level at the same method's conduction edge, counts O from ½O₂ at rest, and has Kumagai and Oba's correction for a charge's images. A level (q/q′) is the Fermi level at which those charges' lowest forms tie. Unless they say otherwise, levels are counted from the same method's conduction edge in the perfect cell, with its atoms at rest, so a positive one is in the band. The valence edge is that cell's highest filled level, and a level under it means that the holes would rather be in the band. Two charges' forms may lie at different places, and what is calculated from both then includes the energy of that move. A site that has no such form, as one that traps nothing, has no value. At 30 sites of ten such defects in three compositions, r²SCAN's search was repeated with up to twice the starts and other random shakes. Of their 55 forms, 51 kept their energy within 0.05 eV. The other four differed by 0.3 to 0.5 eV (20 to 35% of r²SCAN's mean gap), two each way, so a search can miss a lower form. In cells four times as large, relaxed again in r²SCAN at the lower cutoff and with no new search, 55 formation energies moved by 0.13 eV, and 39 levels by 0.12 (root mean squares; both about 9% of that gap). Those of charged added O, of two holes and of two trapped electrons moved by up to 0.5. At the same structures, 16 r²SCAN levels differed in VASP by 0.04 eV, and 47 formation energies by 0.08 (root mean squares; 3 and 6% of that gap). From each method's conduction edge, 27 two-electron levels of added O, and of N, F or Cl in an O's place, lay on average 0.60 eV higher in r²SCAN than in the RPA with G₀W₀'s edge, and 0.42 higher in HSE06 (20 and 14% of G₀W₀'s gap). DD-PBE0's and HISS's differed from the RPA's by 2 and 4% of it (root mean squares). No energy or level of this defect in an amorphous film was compared with a measurement, so those and their trends with composition are unchecked. We found no sound measured energy of a peroxide of In, Ga or Zn. In crystals, the enthalpies of making Li₂O₂, SrO₂ and BaO₂ from their metals' oxides and O₂ were compared with measured ones, at 298 K and with r²SCAN's harmonic modes. HSE06's were too high by 0.29 eV for each added O (a root mean square; 49% of their size), which misses our bar of 0.2 eV, DD-PBE0's by 49%, HISS's by 41% and r²SCAN's by 27%. HSE06's changes between metals were off by 17% of the measured changes, within our bar of 50%. HSE06's gap of amorphous InGaZnO₄ is 21% under measured ones, and DD-PBE0's and HISS's are 8 to 9% over."], "members": [{"member": "cell 1, site 106", "r²SCAN": 0.55, "HSE06": 0.78, "DD-PBE0": 0.42, "HISS": 0.2, "HSE06, relaxed": 0.74}, {"member": "cell 2, site 152", "r²SCAN": 0.71, "HSE06": 0.97, "DD-PBE0": 0.62, "HISS": 0.58, "HSE06, relaxed": 0.96}, {"member": "cell 3, site 96", "r²SCAN": -0.04, "HSE06": 0.26, "DD-PBE0": -0.09, "HISS": -0.2, "HSE06, relaxed": 0.22}, {"member": "cell 4, site 153", "r²SCAN": 0.76, "HSE06": 1.08, "DD-PBE0": 0.71, "HISS": 0.45}, {"member": "cell 5, site 86", "r²SCAN": 0.77, "HSE06": 1.03, "DD-PBE0": 0.66, "HISS": 0.39, "HSE06, relaxed": 0.98}, {"member": "cell 6, site 90", "r²SCAN": 0.28, "HSE06": 0.51, "DD-PBE0": 0.16, "HISS": 0.02, "HSE06, relaxed": 0.47}, {"member": "cell 7, site 144", "r²SCAN": 0.2, "HSE06": 0.51, "DD-PBE0": 0.15, "HISS": -0.13, "HSE06, relaxed": 0.47}], "agreement": {"margin": 0.05, "all methods": {"on_each_member's_sign": {"agree": 4, "disagree": 2, "too_close_to_tell": 1}, "on_each_pair's_order": {"agree": 17, "disagree": 2, "too_close_to_tell": 2}}, "HSE06 against r²SCAN": {"on_each_member's_sign": {"agree": 6, "disagree": 0, "too_close_to_tell": 1}, "on_each_pair's_order": {"agree": 18, "disagree": 0, "too_close_to_tell": 3}, "mean_difference": 0.273, "mean_absolute_difference_as_percent_of_the_mean_size": 57.7, "mean_absolute_difference_in_changes_between_members_as_percent_of_their_mean_size": 11.8}, "DD-PBE0 against r²SCAN": {"on_each_member's_sign": {"agree": 6, "disagree": 0, "too_close_to_tell": 1}, "on_each_pair's_order": {"agree": 17, "disagree": 0, "too_close_to_tell": 4}, "mean_difference": -0.0857, "mean_absolute_difference_as_percent_of_the_mean_size": 18.1, "mean_absolute_difference_in_changes_between_members_as_percent_of_their_mean_size": 11.1}, "HISS against r²SCAN": {"on_each_member's_sign": {"agree": 4, "disagree": 1, "too_close_to_tell": 2}, "on_each_pair's_order": {"agree": 18, "disagree": 1, "too_close_to_tell": 2}, "mean_difference": -0.274, "mean_absolute_difference_as_percent_of_the_mean_size": 58.0, "mean_absolute_difference_in_changes_between_members_as_percent_of_their_mean_size": 30.2}, "HSE06, relaxed against r²SCAN": {"on_each_member's_sign": {"agree": 5, "disagree": 0, "too_close_to_tell": 1}, "on_each_pair's_order": {"agree": 13, "disagree": 0, "too_close_to_tell": 2}, "mean_difference": 0.228, "mean_absolute_difference_as_percent_of_the_mean_size": 53.7, "mean_absolute_difference_in_changes_between_members_as_percent_of_their_mean_size": 11.1}}}, {"quantity": "the formation energy at charge −2, in eV", "methods_and_checks": ["Plane-wave PAW DFT in our DFT code, in periodic amorphous cells of about 72 metal atoms that a learned potential quenched and r²SCAN relaxed. r²SCAN found the structures, and the hybrids are single points there. DD-PBE0 has 1/ε∞ of exact exchange, and HISS is a double range-separated hybrid. Each site is an O that was chosen beside its cell's widest void. \"HSE06, relaxed\" is no single point, but has each structure converged again in HSE06. At each charge DFT relaxed starting structures about the site. Where a first round of those gave a form of the wanted sort, with an even number of electrons, a learned potential proposed more. The lowest form of that sort was taken, which needn't be the lowest in the cell. Where hops were searched, it then settled, step by step, into any lower minimum that it reaches with its charge kept, either over less than 0.2 eV or, if that minimum is no hop away, by a way no higher than its lowest hop. The film wasn't annealed about it. The two added O stay bonded: as a molecule at 0, a superoxide at −1 and a peroxide at −2. Unlike other even forms, the molecule was relaxed with spin, as a triplet, and has to keep at least 1.4 of its spin of 2 on its own atoms. Two separate added O may lie lower, and so may the charge −4, as two oxide ions. The first starts lay within about 3.5 Å of the chosen O, and were followed wherever they relaxed to. No dispersion correction was added, which would lower a molecule's energy in the film. Its turning and rattling are treated as harmonic vibrations, which is crude in a wide void. A formation energy has the Fermi level at the same method's conduction edge, counts O from ½O₂ at rest, and has Kumagai and Oba's correction for a charge's images. A level (q/q′) is the Fermi level at which those charges' lowest forms tie. Unless they say otherwise, levels are counted from the same method's conduction edge in the perfect cell, with its atoms at rest, so a positive one is in the band. The valence edge is that cell's highest filled level, and a level under it means that the holes would rather be in the band. Two charges' forms may lie at different places, and what is calculated from both then includes the energy of that move. A site that has no such form, as one that traps nothing, has no value. At 30 sites of ten such defects in three compositions, r²SCAN's search was repeated with up to twice the starts and other random shakes. Of their 55 forms, 51 kept their energy within 0.05 eV. The other four differed by 0.3 to 0.5 eV (20 to 35% of r²SCAN's mean gap), two each way, so a search can miss a lower form. In cells four times as large, relaxed again in r²SCAN at the lower cutoff and with no new search, 55 formation energies moved by 0.13 eV, and 39 levels by 0.12 (root mean squares; both about 9% of that gap). Those of charged added O, of two holes and of two trapped electrons moved by up to 0.5. At the same structures, 16 r²SCAN levels differed in VASP by 0.04 eV, and 47 formation energies by 0.08 (root mean squares; 3 and 6% of that gap). From each method's conduction edge, 27 two-electron levels of added O, and of N, F or Cl in an O's place, lay on average 0.60 eV higher in r²SCAN than in the RPA with G₀W₀'s edge, and 0.42 higher in HSE06 (20 and 14% of G₀W₀'s gap). DD-PBE0's and HISS's differed from the RPA's by 2 and 4% of it (root mean squares). No energy or level of this defect in an amorphous film was compared with a measurement, so those and their trends with composition are unchecked. We found no sound measured energy of a peroxide of In, Ga or Zn. In crystals, the enthalpies of making Li₂O₂, SrO₂ and BaO₂ from their metals' oxides and O₂ were compared with measured ones, at 298 K and with r²SCAN's harmonic modes. HSE06's were too high by 0.29 eV for each added O (a root mean square; 49% of their size), which misses our bar of 0.2 eV, DD-PBE0's by 49%, HISS's by 41% and r²SCAN's by 27%. HSE06's changes between metals were off by 17% of the measured changes, within our bar of 50%. HSE06's gap of amorphous InGaZnO₄ is 21% under measured ones, and DD-PBE0's and HISS's are 8 to 9% over."], "members": [{"member": "cell 1, site 106", "r²SCAN": 0.51, "HSE06": 0.65, "DD-PBE0": -0.04, "HISS": -0.24, "HSE06, relaxed": 0.56}, {"member": "cell 2, site 152", "r²SCAN": 0.59, "HSE06": 0.7, "DD-PBE0": -0.01, "HISS": -0.45, "HSE06, relaxed": 0.67}, {"member": "cell 3, site 96", "r²SCAN": -0.14, "HSE06": -0.29, "DD-PBE0": -0.99, "HISS": -1.35, "HSE06, relaxed": -0.4}, {"member": "cell 4, site 153", "r²SCAN": 0.44, "HSE06": 0.51, "DD-PBE0": -0.2, "HISS": -0.63, "HSE06, relaxed": 0.36}, {"member": "cell 5, site 86", "r²SCAN": -0.15, "HSE06": 0.09, "DD-PBE0": -0.62, "HISS": -0.83, "HSE06, relaxed": 0.0}, {"member": "cell 6, site 90", "note": "One of its forms is shallow in r²SCAN.", "r²SCAN": 0.6, "HSE06": 0.73, "DD-PBE0": 0.04, "HISS": -0.13, "HSE06, relaxed": 0.65}, {"member": "cell 7, site 144", "note": "One of its forms is shallow in r²SCAN.", "r²SCAN": 0.17, "HSE06": 0.26, "DD-PBE0": -0.45, "HISS": -0.81, "HSE06, relaxed": 0.17}], "agreement": {"margin": 0.05, "all methods": {"on_each_member's_sign": {"agree": 1, "disagree": 6}, "on_each_pair's_order": {"agree": 17, "disagree": 1, "too_close_to_tell": 3}}, "HSE06 against r²SCAN": {"on_each_member's_sign": {"agree": 6, "disagree": 1}, "on_each_pair's_order": {"agree": 18, "disagree": 0, "too_close_to_tell": 3}, "mean_difference": 0.09, "mean_absolute_difference_as_percent_of_the_mean_size": 35.8, "mean_absolute_difference_in_changes_between_members_as_percent_of_their_mean_size": 33.3}, "DD-PBE0 against r²SCAN": {"on_each_member's_sign": {"agree": 2, "disagree": 2, "too_close_to_tell": 3}, "on_each_pair's_order": {"agree": 18, "disagree": 0, "too_close_to_tell": 3}, "mean_difference": -0.613, "mean_absolute_difference_as_percent_of_the_mean_size": 165.0, "mean_absolute_difference_in_changes_between_members_as_percent_of_their_mean_size": 34.1}, "HISS against r²SCAN": {"on_each_member's_sign": {"agree": 2, "disagree": 5}, "on_each_pair's_order": {"agree": 17, "disagree": 1, "too_close_to_tell": 3}, "mean_difference": -0.923, "mean_absolute_difference_as_percent_of_the_mean_size": 248.5, "mean_absolute_difference_in_changes_between_members_as_percent_of_their_mean_size": 63.2}, "HSE06, relaxed against r²SCAN": {"on_each_member's_sign": {"agree": 6, "disagree": 0, "too_close_to_tell": 1}, "on_each_pair's_order": {"agree": 19, "disagree": 0, "too_close_to_tell": 2}, "mean_difference": -0.00143, "mean_absolute_difference_as_percent_of_the_mean_size": 25.8, "mean_absolute_difference_in_changes_between_members_as_percent_of_their_mean_size": 39.5}}}]}